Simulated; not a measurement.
{"step": "OH* → H* + O*", "face": "RhAl(110)", "about": "Part of a network of reactions for the thermal atomic layer deposition of RhAl on itself. The slab was cut from the crystal at rev-vdW-DF2's lattice (a = 2.990 Å), and is 6.4 Å thick, with its lowest 50% of atoms held and Al and Rh outermost. In rev-vdW-DF2 it had the lowest surface energy of 8 endings of 5 low-index faces that aren't polar, each in its smallest cell, at chemical potentials midway between those of the film's equilibria with its two neighbouring solids. In rev-vdW-DF2's tests of this slab with Cl, CO and an adatom, a finer k-mesh than the energies' moved an energy of adsorption by up to 0.04 eV (2.3%), a wider cell (where the site was the same) by 0.009 eV (0.5%), and more held layers by 0.06 eV (3.7%), where the percentages are of those energies' mean size.", "method": "Plane-wave PAW DFT in our DFT code. rev-vdW-DF2 made the structures and vibrations, from starts that learned potentials proposed, and r²SCAN+rVV10, optB88-vdW and RPBE are single points on those structures. optB88-vdW is close kin to rev-vdW-DF2, so their agreement shows little, and RPBE has no dispersion, so it binds large fragments too weakly. A star marks what is adsorbed. Each fragment is alone in its cell on a clean face, where a film that grows is crowded and rough. Energies are electronic, with no zero-point energy unless they say so. The slab is Al32Rh32, with its lowest 32 atoms held, in a cell of 1.01 nm² by 22.5 Å, with a dipole correction. Its k-mesh is 2×2 shifted for structures and 3×3 for energies, which are extrapolated from a Gaussian smearing of 0.2 eV. Each energy had a search for lower electronic states. rev-vdW-DF2's also tested for a magnet, and the other methods have spin only where it found one. Wavenumbers are with the slab held still, so by the reduced mass the stretch of a bond to one of its atoms is too low, by up to about half where that atom is much the lighter. Reactants and products are each at their lowest found, and apart, from runs that aren't among those timed here. Atoms count as bonded within 1.22 times the sum of their covalent radii plus 0.1 Å, and hollows of different stacking aren't told apart.", "search": "The learned potential PET-MAD began 18 scans and 40 guesses with the bonds half made, and refined the lowest, which it also tried at 24 other places. Another learned potential climbed from 32 copies of the lowest tops. DFT tried 3 of the lowest paths, and a lower one may exist. Moves between sites and conformers are taken to be faster than the step. One calculator jumped between all these structures, which is the likely cause of any warning on its trajectory's energy.", "known_errors": ["Against 15 barriers of small molecules on Ru, Rh, Ir and NiAl, derived from measurements (three are those of functionals that match molecular beams, one of them RPBE), the mean absolute error was 0.41 eV (46% of the mean size) in rev-vdW-DF2, 0.50 (55%) in r²SCAN+rVV10, 0.35 (39%) in optB88-vdW and 0.16 (18%) in RPBE. On average rev-vdW-DF2 put the 7 from the gas 0.56 eV (77%) too low, the 5 splittings on the surface 0.29 eV (31%) too low and the 3 recombinations 0.28 eV (22%) too high. In rev-vdW-DF2, 29 differences between them of over 0.2 eV (0.87 on average) were 58% off, and 86% had the right sign. So rev-vdW-DF2 missed our pass mark (0.2 eV and 25%, with differences under 50% off and 85% right in sign). RPBE met it. Trends between faces are barely tested. No measured case had a halogen, a precursor or a large ligand, or was on Mo or a silicide.", "A random 162 steps were searched again on PET-MAD alone, about three times as hard and from another seed. In rev-vdW-DF2 its top was over 0.1 eV lower (about 14% of a typical barrier) in 24, and that much higher in 11. Only 10 of the lower ones were converged saddles that lead to the products, and those were at most 0.5 eV lower.", "As a test of the program alone, VASP made r²SCAN+rVV10 single points on the same structures for 1099 steps of smaller fragments without spin. Its barriers differed from our DFT code's by a mean 0.004 eV (0.6% of their mean size), and by at most 0.03."], "outcome": "The top is a saddle that was converged on DFT's forces, with a negative curvature along its mode. DFT relaxations from its two sides gave the structures before and after it. Those could stop at 0.05 eV/Å, so either may be a shelf and no true minimum.", "top_above_the_reactants_eV": {"rev-vdW-DF2": 0.84, "r²SCAN+rVV10": 0.89, "optB88-vdW": 0.85, "RPBE": 0.87, "range": "0.05 eV, 6% of their mean size (0.05 eV without RPBE)"}, "reaction_energy_eV": {"rev-vdW-DF2": -0.38, "r²SCAN+rVV10": -0.43, "optB88-vdW": -0.4, "RPBE": -0.31, "range": "0.12 eV, 32% of their mean size (0.05 eV without RPBE)", "signs": "agree"}, "rates": {"about": "By transition-state theory, at kT/h over the highest in free energy of the top and the two sides, with no tunnelling, diffusion or count of equivalent paths. Where two fragments meet, a constant is per site, and is to be multiplied by both coverages. The adsorbate's atoms vibrate harmonically on a rigid slab, with imaginary modes and those under 50 cm⁻¹ raised to that, which understates the entropy of what is loosely bound.", "°C": [200, 300, 400], "forward": {"rev-vdW-DF2_zero_point_change_to_the_top_eV": -0.17, "rev-vdW-DF2_prefactor_over_the_top_at_300_°C_per_s": "4.1e+12", "log10_rate_constant_per_s": {"rev-vdW-DF2": [5.5, 6.8, 7.7], "r²SCAN+rVV10": [5.0, 6.3, 7.3], "optB88-vdW": [5.4, 6.7, 7.6], "RPBE": [5.1, 6.5, 7.4], "range": [0.5, 0.5, 0.4], "range_without_RPBE": [0.5, 0.5, 0.4]}}, "backward": {"rev-vdW-DF2_zero_point_change_to_the_top_eV": -0.05, "rev-vdW-DF2_prefactor_over_the_top_at_300_°C_per_s": "9.6e+12", "log10_rate_constant_per_s": {"rev-vdW-DF2": [0.5, 2.8, 4.3], "r²SCAN+rVV10": [-0.6, 1.8, 3.5], "optB88-vdW": [0.2, 2.5, 4.1], "RPBE": [0.8, 3.0, 4.5], "range": [1.4, 1.2, 1.0], "range_without_RPBE": [1.1, 1.0, 0.8]}}}, "in_rev-vdW-DF2": {"apart": {"OH*": "O to 2 Al and 1 Rh", "H*": "H to 1 Al and 2 Rh", "O*": "O to 2 Al and 1 Rh"}, "along_the_path": {"before": {"eV_against_the_top_on_the_structures_mesh": -0.85, "parting_O1–H2_Å": 0.98, "bonded": "O to 2 Al and 1 Rh"}, "top": {"eV_against_the_top_on_the_structures_mesh": 0.0, "parting_O1–H2_Å": 1.29, "bonded": "O to 2 Al; H to 1 Rh"}, "after": {"eV_against_the_top_on_the_structures_mesh": -0.95, "parting_O1–H2_Å": 2.52, "bonded": "O to 2 Al and 1 Rh; H to 1 Rh"}}, "at_the_top": {"bonds_to_the_slab_Å": {"O1–Al(s)": [1.89, 1.89], "H2–Rh(s)": [1.83]}, "bader_charge_e": -1.18, "bader_charges_e": {"O1": -1.39, "H2": 0.21}, "work_function_eV": {"clean": 5.05, "with_it": 5.1}, "d_band_centre_of_the_bonded_atoms_when_clean_eV": -1.61, "largest_move_of_a_slab_atom_Å": 0.17, "wavenumbers_cm-1": "1258i 228 370 443 674 1006", "structure_Å": "O1 0.00 0.00 1.18; H2 1.06 -0.75 1.19; Al(s) 1.06 1.06 0.03; Al(s) -0.65 -1.35 0.03; Rh(s) 2.05 -1.45 -0.19"}}, "run_times": ["a search for a fragment's poses with the learned potential PET-MAD (66 atoms): 44 s on 16 vCPUs (AMD EPYC).", "a search for a step's saddles with the learned potential PET-MAD (66 atoms): 876 s on 16 vCPUs (Intel Xeon).", "rev-vdW-DF2 search for a saddle and its ends in our DFT code, with the learned potential PET-MAD choosing the steps (66 atoms): 435 s on 16 vCPUs (AMD EPYC).", "rev-vdW-DF2 relaxation of a slab in our DFT code (64 atoms): 21 s on 16 vCPUs (AMD EPYC).", "rev-vdW-DF2 single point on a slab in our DFT code, with a search for lower electronic states, 3 runs (64 to 66 atoms): 12 to 139 s each on 16 vCPUs (AMD EPYC).", "r²SCAN+rVV10 single point on a slab in our DFT code, with a search for lower electronic states, 2 runs (64 to 66 atoms): 55 to 74 s each on 16 vCPUs (AMD EPYC).", "optB88-vdW single point on a slab in our DFT code, with a search for lower electronic states, 2 runs (64 to 66 atoms): 19 to 27 s each on 16 vCPUs (AMD EPYC).", "RPBE single point on a slab in our DFT code, with a search for lower electronic states, 2 runs (64 to 66 atoms): 16 s each on 16 vCPUs (AMD EPYC).", "searches for saddles and their ends with a learned potential, and not DFT (66 atoms): 11 s on one shared H100.", "rev-vdW-DF2 force constants of an adsorbate by finite differences in our DFT code (66 atoms): 119 s on 16 vCPUs (AMD EPYC)."]}